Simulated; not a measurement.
{"formula": "LuMn2Ge2", "space_group": "I4/mmm", "property": "electric field gradients and quadrupole couplings", "method": {"name": "r²SCAN", "program": "dft", "known_error": "In our tests on 74 crystals, none a known magnet or with a U, 83 quadrupole couplings lay typically 10% from the measured ones, but small ones can be far off, and in four salts with nearly degenerate d orbitals Fe's Mössbauer splittings were mostly 1.6 to 3 times too large."}, "notes": ["The gradients are for atoms at rest. Vzz is the tensor's principal value of largest size. A coupling is the size of eQVzz/h, for the isotope's tabulated quadrupole moment Q (Stone, IAEA, INDC(NDS)-0833, 2021).", "Spin–orbit coupling is left out, which can move the gradients at and beside Lu. In our tests it moved some heavy elements' by next to nothing, and Bi's in Bi₂Se₃ by over half.", "The gradients are those of the magnetic state, whose order, uneven filling of the orbitals or slight distortion can give a site a gradient or an asymmetry that the structure's symmetry forbids. Where it makes a site's atoms differ, the largest is given. An NQR line leaves out the hyperfine field of that order, which would split it.", "The remaining notes are on the crystal's structure and ground state.", "r²SCAN can give a metal moments that are too large, or that the real one lacks, and can choose the wrong order.", "r²SCAN's large moments on Mn made several metals' volumes over 5% too large in our tests."], "caution": "Some of these results are doubtful; see the notes after them.", "values": {"sites": {"Lu": {"Vzz_1e21_V_per_m2": -5.54, "asymmetry": 0.45, "isotope": "175Lu", "quadrupole_coupling_size_MHz": 468, "highest_NQR_line_MHz": 98.1}, "Mn": {"Vzz_1e21_V_per_m2": 0.93, "asymmetry": 0.98, "isotope": "55Mn", "quadrupole_coupling_size_MHz": 7.39, "highest_NQR_line_MHz": 1.96}, "Ge": {"Vzz_1e21_V_per_m2": 5.86, "asymmetry": 0.11, "isotope": "73Ge", "quadrupole_coupling_size_MHz": 27.8, "highest_NQR_line_MHz": 4.63}}}, "structure": {"cell": {"a": 3.974, "c": 10.921}, "sites": [["Lu", "2a", 0, 0, 0], ["Mn", "4d", 0, 0.5, 0.25], ["Ge", "4e", 0, 0, 0.3875]], "relaxed_in": "r²SCAN", "starting_structure": "a calculated one from the Materials Project"}, "ground_state": {"method": "r²SCAN", "program": "dft", "energy_above_hull_meV_per_atom": 0, "magnetic_order": "antiferromagnetic"}, "notes_on_the_results": {"notes": ["By Löwdin's projections, Mn's d orbitals hold 5.70 electrons, and dxy + dx²−y² − (dxz + dyz)/2 − dz² is +0.04, with z along the axis of Vzz. These counts move charge from anions to cations, so they compare only between sites with like neighbours, and to about 0.03 electron. A positive imbalance makes Vzz more positive, but uneven p orbitals, which aren't counted, often outweigh it.", "At Lu and Ge, a coarser mesh of k-points may change the gradient by up to a quarter, or by 0.04 × 10²¹ V/m² where it is small.", "Where the asymmetry is near 1, Vzz's sign and axis say little.", "The remaining notes are on the crystal's structure and ground state.", "In its magnetic order, a distortion strains the crystal by up to 0.9% and shifts atoms by up to 0.02 Å, which is averaged out in the structure that is given."]}, "run_times": {"this_property": ["r²SCAN single point with electric field gradients, 2 runs (10 atoms, spin-polarised): 71 s (1,152 k-points) and 2.0 min (2,304 k-points) on 16 vCPUs (AMD EPYC).", "r²SCAN single point (10 atoms, 588 k-points, spin-polarised): 46 s on 16 vCPUs (AMD EPYC).", "Together these used 63 vCPU-minutes."]}}